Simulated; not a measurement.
{"what": "the F 1s, N 1s and Si 2p XPS lines at a defect", "defect": "a dangling bond on N, backed by two Si", "passivant": "F", "place": "2.0 Å into the amorphous SiO₂ from interface 2, Si(001) under nitrided SiO₂", "stack": "nitrided SiO₂ on Si(001)", "series": ["XPS lines: one dangling bond's passivants (at H146, a dangling bond on N, backed by two Si) in a stack of nitrided SiO₂ on Si(001), by the passivant", "XPS lines: F on the dangling bonds in a stack of nitrided SiO₂ on Si(001)"], "model": "The clean cell has 262 atoms and is 12.2 × 12.2 Å in the plane. It repeats 18 Å of Si and 12 Å of amorphous SiO₂, with no vacuum. In the plane the Si has r²SCAN's lattice constant (a = 5.444 Å). The film is one small, fully bonded network of about 2.3 g/cm³, which stands in for the glass. It has six N atoms near interface 1 and three near interface 2, but its band edges and permittivity are taken as the pure oxide's. The channel's atoms with one, two and three bonds to O or N number 4, 4 and 2 at interface 1, and 4, 6 and 1 at interface 2. The cell is one of 48 networks that were annealed by switching bonds under a model of springs, with five H atoms on chosen sorts of site. The learned potential PET-MAD relaxed the lowest, and r²SCAN chose among eight for a low energy, a clean gap, a small field in the channel and a usual density. The cell was aged until 47 anneals and pushes with PET-MAD proposed nothing that r²SCAN put 0.01 eV lower. r²SCAN then relaxed its atoms and its period. A real interface has many local structures, and this is only one.", "method": "XPS binding energies by ΔSCF in VASP 6.6.1, with plane waves to 420 eV and PAW potentials, in the screened hybrid HSE06, the meta-GGA r²SCAN and the GGA PBEsol, each self-consistent. A binding energy is the total energy with one core electron taken from one atom, less the ground state's, with the atoms held. The valence electrons relax about the hole. The hole is spherical and has no spin, and the other core electrons are frozen, so there are no multiplets, spin–orbit splittings, satellites or widths. The structures were relaxed beforehand in our DFT code's HSE06. The runs have the one k-point (¼, ¼, ¼). The electron leaves the cell, and the hole's periodic images are removed by this study's own solution of Komsa and Pasquarello's model, with the layers' calculated optical permittivities. That leaves a lone hole at its nearest interface, with the thick layer on each side going on for ever, and with any layer of under 8.5 Å between them as it is. No layer has free carriers. The defect has the lowest form that a search found near its site, from starts that were built by rule or proposed by learned potentials. It's named as it was built, and its bonds show what it became. Only a few of the added and near atoms have a hole. Most near ones were picked for a bond to an added atom or for the largest change of their potential in our DFT code, so they aren't typical. Each charge has the spin that a search for lower electronic states found in our DFT code, and keeps it with the hole. Of the charges that stayed at the defect, those given are up to three that HSE06 has lowest as the Fermi level crosses the gap of Si, with the one at its top, and the neutral one of a bare O vacancy. None under −4 was tried, and those over +4 only for some impurities and added protons. The defect's own images are removed by that model too, with static permittivities, and its cell is lined up with the clean stack at the far atoms. The PAW files are F, H, N, O and Si_GW. VASP's warning from BRMIX comes once, as a charged cell's run starts from neutral atoms' densities, and is harmless there. Where mixing didn't settle, a run went on by direct minimisation, and any error from FEXCP is that first try's.", "known_errors": "Against measurements, this study's HSE06 values (r²SCAN's at metals) were off on average by 0.32 eV (28.4%) in 55 shifts of atoms at interfaces or defects (with the right sign in 50 of the 51 of 0.3 eV or more), 0.33 eV (12.1%) in 16 shifts between layers (with the right sign in 16 of the 16 of 0.3 eV or more) and 0.42 eV (42% of a typical shift of 1 eV) in 38 lines counted from another element's or from a metal's Fermi level. Our marks are 25% with nine right signs in ten for each of the first two groups, and 0.5 eV for the third. By those, the first misses. Without GeO₂'s values, whose miss led us to change Ge's PAW file, the first group was 0.29 eV (26.6%) off, and the first misses. 49 more measured values have no calculated one. A measured peak's assignment to a bonding is itself often inferred, and some were measured on another shell, as Ga's and Ge's 3d. Of the shifts in the first two groups, Si's 36 were 0.20 eV (10.8%) off. As a test of the frozen core, HSE06's shifts between gas molecules were set against all-electron ΔSCF in PySCF: F 1s was, on average over 9 shifts, 0.05 eV (3%) off, mostly too large; N 1s was, on average over 5 shifts, 0.07 eV (2%) off; Si 2p was, on average over 5 shifts, 0.26 eV (12%) too large. In r²SCAN, a cell of twice the area moved six shifts in three clean stacks by up to 0.04 eV (4% of a shift of 1 eV), and a 4 × 4 mesh of k-points by up to 0.01. A shift between two layers includes this model's interface dipole. Its error can only be judged from the band offsets, which have the functional's own error too. Over this study's defects the size checks average 0.02, 0.03 and 0.07 eV at charges 0, ±1 and ±2 (about 9, 3 and 6% of the initial-state changes), though far-reaching forms have none. At ±3 and ±4, where few have one, the correction for the defect's images averages 0.4 eV (25%). No higher charge has one, so those are the least sure. ", "notes": ["No value is given where a run didn't converge or gave no result. That is so in HSE06 for F263 in charge 0 and N145 in charge 0.", "No value is given where the hole pulls an empty level under the filled ones, and draws electrons into it, which sudden photoemission need not do. That is so in r²SCAN and PBEsol for F263 in charge 0 and N145 in charge 0."], "conventions": "A shift is positive where the binding energy is higher, and counts from a layer's mean line in the clean stack: Si 2p from that of the Si. A mean line is that of the layer's regular inner atoms, with their mean initial state and the mean screening of up to three of them. A shift's initial-state part is that of the core's Kohn–Sham level in the ground state, and its final-state part is the rest, which comes from how the hole is screened. Each binding energy is calculated as a difference from the same line in a gas, and put on an absolute scale by the measured F 1s at 694.23 eV in HF (as given in Huang, J. Chem. Theory Comput., 20, 7990, 2024), N 1s at 405.56 eV in NH₃ (as given in Huang, J. Chem. Theory Comput., 20, 7990, 2024) and Si 2p at 107.3 eV in SiH₄ (as given in Ozaki, arXiv:1607.05544, 2016). A shift uses no measured value. The valence edge of Si is its bulk's, at the layer's middle in the clean stack, in each functional's own bands, and a crystal's includes spin–orbit coupling. Its distance from this cell's last filled level is our DFT code's, with r²SCAN's for PBEsol. A measurement from the Fermi level is higher by that level's height over the edge. An IAO charge is an atom's charge in our DFT code's intrinsic atomic orbitals, in HSE06, without the hole. Atoms keep their numbers in the clean stack. A depth counts from the plane that divides two layers, which an interface's own atoms can lie on either side of. Both interfaces are Si(001) under nitrided SiO₂. Added atoms follow the last. A change is an atom's binding energy with the defect, less its own in the clean stack. Places in Å count from the defect's centre, with z across the layers.", "mean_lines_of_the_clean_stack": [{"line": "Si 2p", "layer": "Si", "inner_atoms": 90, "of_which_a_hole_counts_in_the_mean": 1, "shift_eV": "the zero", "Si 2p binding energy from the valence edge of Si, eV": {"HSE06": 99.14, "r²SCAN": 99.28, "PBEsol": 99.6}, "standard_deviation_of_their_initial_state_shifts_in_PBEsol_eV": 0.07, "slope_of_the_layer's_initial_state_shifts_along_z_in_PBEsol_eV_per_nm": 0.01, "part of the line that is screening by the other layers, in the continuum model, eV": 0.02}, {"line": "Si 2p", "layer": "amorphous SiO₂", "inner_atoms": 15, "of_which_a_hole_counts_in_the_mean": 3, "shift_eV": {"HSE06": 4.03, "r²SCAN": 4.15, "PBEsol": 3.76}, "Si 2p binding energy from the valence edge of Si, eV": {"HSE06": 103.17, "r²SCAN": 103.43, "PBEsol": 103.36}, "standard_deviation_of_their_initial_state_shifts_in_PBEsol_eV": 0.15, "slope_of_the_layer's_initial_state_shifts_along_z_in_PBEsol_eV_per_nm": -0.05, "part of the line that is screening by the other layers, in the continuum model, eV": -0.24}], "the_same_atoms_in_the_clean_stack": [{"atom": "N145", "place": "1.9 Å into the amorphous SiO₂ from interface 2", "bonds_angstrom": {"H146": 1.011, "Si167": 1.703, "Si170": 1.707}, "bond_angles_degrees": [115, 115, 130], "iao_charge": -1.08, "N 1s binding energy from the valence edge of Si, eV": {"HSE06": 397.77, "r²SCAN": 398.03, "PBEsol": 398.25}}, {"atom": "Si170", "place": "1.6 Å into the amorphous SiO₂ from interface 2", "bonds_angstrom": {"O193": 1.617, "O259": 1.619, "O237": 1.632, "N145": 1.707}, "iao_charge": 1.75, "Si 2p shift, eV": {"HSE06": 3.35, "r²SCAN": 3.46, "PBEsol": 3.09}, "parts_of_PBEsol's_shift_eV": {"initial_state": 1.26, "final_state": 1.83}}], "with_the_defect": [{"charge": "0", "net_spin_moment_mu_B": 0, "Fermi levels at which our DFT code's HSE06 has it lowest of the charges that stayed at the defect, in eV over the valence edge of Si where that layer comes nearest, in a gap of 1.13 eV": [0.0, 1.13], "place": "2.1 Å into the amorphous SiO₂ from interface 2", "new_bonds_angstrom": {"N145–F263": 1.4}, "atoms_with_a_hole": [{"atom": "F263", "which": "added", "place": "2.4 Å into the amorphous SiO₂ from interface 2", "bonds_angstrom": {"N145": 1.402}, "iao_charge": -0.22}, {"atom": "N145", "which": "bonded to the added F", "place": "1.9 Å into the amorphous SiO₂ from interface 2", "bonds_angstrom": {"F263": 1.402, "Si167": 1.726, "Si170": 1.731}, "bond_angles_degrees": [110, 111, 137], "iao_charge": -0.61}, {"atom": "Si170", "which": "2.1 Å from the defect's centre", "place": "1.7 Å into the amorphous SiO₂ from interface 2", "bonds_angstrom": {"O193": 1.608, "O259": 1.613, "O237": 1.622, "N145": 1.731}, "iao_charge": 1.75, "Si 2p shift, eV": {"HSE06": 3.57, "r²SCAN": 3.66, "PBEsol": 3.26}, "parts_of_PBEsol's_shift_eV": {"initial_state": 1.47, "final_state": 1.79}, "change_eV": {"HSE06": 0.22, "r²SCAN": 0.2, "PBEsol": 0.17}, "parts_of_PBEsol's_change_eV": {"initial_state": 0.21, "final_state": -0.04}}], "near_atoms_angstrom": {"F263": [-0.64, 0.19, -0.21], "N145": [0.64, -0.19, 0.21], "Si167": [1.75, 1.11, -0.04], "Si170": [0.74, -1.89, 0.48], "O261": [1.38, 1.94, -1.38], "O188": [-0.34, 1.36, 2.44], "O259": [0.58, -2.62, -0.95], "O193": [-0.4, -2.53, 1.42], "O242": [-2.57, 0.26, 1.53], "O224": [1.8, 2.13, 1.22], "O256": [-1.55, 0.79, -2.55], "O257": [3.14, 0.34, -0.09], "O237": [2.17, -2.07, 1.24], "O231": [0.17, -1.14, -3.1], "O217": [-2.88, -1.66, -0.37], "Si4": [-1.78, 0.72, 2.86], "Si9": [1.19, 1.85, 2.72], "Si154": [-3.54, -0.39, 0.42], "Si149": [-3.1, 1.23, -2.24]}, "PBEsol's initial-state changes of the near atoms' lines, with no hole, eV": {"N145 1s": 2.04, "Si167 2p": 0.16, "Si170 2p": 0.21, "O261 1s": 0.16, "O188 1s": 0.0, "O259 1s": 0.17, "O193 1s": 0.14, "O242 1s": -0.26, "O224 1s": 0.12, "O256 1s": -0.21, "O257 1s": 0.11, "O237 1s": 0.19, "O231 1s": 0.03, "O217 1s": -0.11, "Si4 2p": -0.11, "Si9 2p": 0.05, "Si154 2p": -0.1, "Si149 2p": -0.05}}], "median minutes for one hole on 32 CPUs, with each functional starting from the last one's orbitals": {"PBEsol": 5.9, "r²SCAN": 7.6, "HSE06": 22.2}, "run_times": ["single points of the ground state in VASP, in PBEsol, then r²SCAN, then HSE06, 2 runs (262 atoms): 1,744 to 2,719 s each on 32 vCPUs (AMD EPYC).", "single points with a core hole in VASP, in PBEsol, then r²SCAN, then HSE06, 9 runs (262 atoms): 1,127 to 5,720 s each on 32 vCPUs (AMD EPYC, Intel Xeon)."]}